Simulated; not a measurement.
{"material": "amorphous Dy₀.₇Ga₀.₃O₁.₅ on GaN", "family": "amorphous insulators on GaN and silicon carbide", "design": {"channel": "GaN", "host": "Dy", "guest": "Ga", "share": 0.3, "nitrogen": 0}, "what": "one periodic stack of amorphous Dy₀.₇Ga₀.₃O₁.₅ and GaN(0001), with two interfaces", "formula": "Dy31Ga133H18N120O75", "method": "Quenched from the melt with the learned potential PET-MAD, and partly relaxed in r²SCAN (our DFT code) with the channel's inner planes held. The barriers use this stack's line-up, HSE06 edges for the channel, and dielectric-dependent PBE0 edges for the vibrating glass. The channel is two mirrored halves, whose backs are capped with hydrogen and face each other across a gap.", "check_against_measurements": {"summary": "Barriers for holes were compared with 18 photoemission values from three groups, mostly of simple oxides on GaN. A change of insulator within one group's values was 0.63 eV off, against 1.03 eV for predicting no change, but among the metal oxides alone it was hardly better than predicting no change. Barriers for electrons failed the same check (1.6 eV off, no better than no change), and oxynitrides, the interface's own dipole and the other properties are unchecked.", "properties": {"barrier for holes": {"bar": "missed, with an error in a change of 0.63 eV, where 0.5 was allowed and predicting no change gives 1.03", "least_change_taken_as_resolved": "0.65 eV"}}, "failed": {"barrier for electrons": "an error in a change of 1.63 eV, against a bar of 0.50 and 1.60 for predicting no change"}}, "caveats": ["The learned potential treated Dy as Y. DFT has Dy with its 4f shell in the core, so the edges leave out any 4f levels.", "The hybrid's gaps of these glasses can miss those of real films by about 2 eV either way. Silica's is 9.9 eV against a measured 8.9 (Afanas'ev and Stesmans, 2000), and MgO's barriers on GaN are 2.3 eV for holes and 0.1 for electrons, against a measured 1.2 and 2.8 (Supardan and colleagues, 2019)."], "caution": "Some of these results are doubtful; see the notes after them.", "quench_ps": 13.8, "barriers_ev": {"electrons": 1.241, "holes": 1.076}, "r2scan_gap_at_one_k_point_ev": 2.304, "largest_force_left_ev_angstrom": 0.024, "structure_from_learned_potential": {"lattice_angstrom": [[9.567, 5.524, 0.0], [-9.567, 5.524, 0.0], [0.0, 0.0, 47.328]], "sites_fractional": [["Ga", 0.9973, 0.4975, 0.5955], ["Ga", 0.1604, 0.826, 0.5909], ["Ga", 0.0067, 0.0017, 0.5933], ["Ga", 0.1659, 0.334, 0.5957], ["Ga", 0.3319, 0.6636, 0.5917], ["Ga", 0.3366, 0.1765, 0.5909], ["Ga", 0.499, 0.5016, 0.5944], ["Ga", 0.6663, 0.8396, 0.592], ["Ga", 0.4841, 0.9943, 0.5939], ["Ga", 0.6624, 0.3312, 0.5955], ["Ga", 0.8311, 0.6674, 0.5847], ["Ga", 0.8352, 0.1645, 0.5951], ["N", 0.1621, 0.6597, 0.5788], ["N", 0.3244, 0.0001, 0.5785], ["N", 0.1656, 0.1705, 0.579], ["N", 0.3318, 0.4964, 0.5794], ["N", 0.4972, 0.8352, 0.5791], ["N", 0.5068, 0.3408, 0.5789], ["N", 0.6645, 0.6699, 0.5792], ["N", 0.8381, 0.0019, 0.5797], ["N", 0.6634, 0.1626, 0.5819], ["N", 0.8311, 0.4982, 0.5804], ["N", 0.9977, 0.8332, 0.5776], ["N", 0.9977, 0.3325, 0.5809], ["Ga", 0.1658, 0.6649, 0.5379], ["Ga", 0.3329, 0.0004, 0.5377], ["Ga", 0.1664, 0.1679, 0.5382], ["Ga", 0.3325, 0.4984, 0.5384], ["Ga", 0.4992, 0.8339, 0.538], ["Ga", 0.5016, 0.3349, 0.5381], ["Ga", 0.6638, 0.6666, 0.5373], ["Ga", 0.8346, 0.0011, 0.5384], ["Ga", 0.6664, 0.1656, 0.5394], ["Ga", 0.8334, 0.4971, 0.5379], ["Ga", 0.0016, 0.8356, 0.5366], ["Ga", 0.0003, 0.333, 0.5392], ["N", 0.0, 0.5, 0.5244], ["N", 0.1667, 0.8333, 0.5244], ["N", 0.0, 0.0, 0.5244], ["N", 0.1667, 0.3333, 0.5244], ["N", 0.3333, 0.6667, 0.5244], ["N", 0.3333, 0.1667, 0.5244], ["N", 0.5, 0.5, 0.5244], ["N", 0.6667, 0.8333, 0.5244], ["N", 0.5, 0.0, 0.5244], ["N", 0.6667, 0.3333, 0.5244], ["N", 0.8333, 0.6667, 0.5244], ["N", 0.8333, 0.1667, 0.5244], ["Ga", 0.0, 0.5, 0.4831], ["Ga", 0.1667, 0.8333, 0.4831], ["Ga", 0.0, 0.0, 0.4831], ["Ga", 0.1667, 0.3333, 0.4831], ["Ga", 0.3333, 0.6667, 0.4831], ["Ga", 0.3333, 0.1667, 0.4831], ["Ga", 0.5, 0.5, 0.4831], ["Ga", 0.6667, 0.8333, 0.4831], ["Ga", 0.5, 0.0, 0.4831], ["Ga", 0.6667, 0.3333, 0.4831], ["Ga", 0.8333, 0.6667, 0.4831], ["Ga", 0.8333, 0.1667, 0.4831], ["N", 0.1667, 0.6667, 0.4696], ["N", 0.3333, 1.0, 0.4696], ["N", 0.1667, 0.1667, 0.4696], ["N", 0.3333, 0.5, 0.4696], ["N", 0.5, 0.8333, 0.4696], ["N", 0.5, 0.3333, 0.4696], ["N", 0.6667, 0.6667, 0.4696], ["N", 0.8333, 1.0, 0.4696], ["N", 0.6667, 0.1667, 0.4696], ["N", 0.8333, 0.5, 0.4696], ["N", 0.0, 0.8333, 0.4696], ["N", 1.0, 0.3333, 0.4696], ["Ga", 0.1667, 0.6667, 0.4282], ["Ga", 0.3333, 1.0, 0.4282], ["Ga", 0.1667, 0.1667, 0.4282], ["Ga", 0.3333, 0.5, 0.4282], ["Ga", 0.5, 0.8333, 0.4282], ["Ga", 0.5, 0.3333, 0.4282], ["Ga", 0.6667, 0.6667, 0.4282], ["Ga", 0.8333, 1.0, 0.4282], ["Ga", 0.6667, 0.1667, 0.4282], ["Ga", 0.8333, 0.5, 0.4282], ["Ga", 0.0, 0.8333, 0.4282], ["Ga", 1.0, 0.3333, 0.4282], ["N", 0.0, 0.5, 0.4147], ["N", 0.1667, 0.8333, 0.4147], ["N", 0.0, 0.0, 0.4147], ["N", 0.1667, 0.3333, 0.4147], ["N", 0.3333, 0.6667, 0.4147], ["N", 0.3333, 0.1667, 0.4147], ["N", 0.5, 0.5, 0.4147], ["N", 0.6667, 0.8333, 0.4147], ["N", 0.5, 0.0, 0.4147], ["N", 0.6667, 0.3333, 0.4147], ["N", 0.8333, 0.6667, 0.4147], ["N", 0.8333, 0.1667, 0.4147], ["Ga", 0.0, 0.5, 0.3733], ["Ga", 0.1667, 0.8333, 0.3733], ["Ga", 0.0, 0.0, 0.3733], ["Ga", 0.1667, 0.3333, 0.3733], ["Ga", 0.3333, 0.6667, 0.3733], ["Ga", 0.3333, 0.1667, 0.3733], ["Ga", 0.5, 0.5, 0.3733], ["Ga", 0.6667, 0.8333, 0.3733], ["Ga", 0.5, 0.0, 0.3733], ["Ga", 0.6667, 0.3333, 0.3733], ["Ga", 0.8333, 0.6667, 0.3733], ["Ga", 0.8333, 0.1667, 0.3733], ["N", 0.1667, 0.6667, 0.3598], ["N", 0.3333, 1.0, 0.3598], ["N", 0.1667, 0.1667, 0.3598], ["N", 0.3333, 0.5, 0.3598], ["N", 0.5, 0.8333, 0.3598], ["N", 0.5, 0.3333, 0.3598], ["N", 0.6667, 0.6667, 0.3598], ["N", 0.8333, 1.0, 0.3598], ["N", 0.6667, 0.1667, 0.3598], ["N", 0.8333, 0.5, 0.3598], ["N", 0.0, 0.8333, 0.3598], ["N", 1.0, 0.3333, 0.3598], ["H", 0.3333, 1.0, 0.3383], ["H", 0.1667, 0.1667, 0.3383], ["H", 0.3333, 0.5, 0.3383], ["H", 0.5, 0.8333, 0.3383], ["H", 0.6667, 0.6667, 0.3383], ["H", 0.6667, 0.1667, 0.3383], ["H", 0.8333, 0.5, 0.3383], ["H", 0.0, 0.8333, 0.3383], ["H", 1.0, 0.3333, 0.3383], ["Ga", 0.0038, 0.5031, 0.0071], ["Ga", 0.1711, 0.8377, 0.0018], ["Ga", 0.009, 0.0069, 0.9986], ["Ga", 0.1745, 0.3383, 0.9947], ["Ga", 0.3358, 0.6688, 0.9984], ["Ga", 0.3405, 0.177, 0.0033], ["Ga", 0.502, 0.5075, 0.0004], ["Ga", 0.6757, 0.8374, 0.9994], ["Ga", 0.5054, 0.0033, 0.002], ["Ga", 0.6718, 0.332, 0.9998], ["Ga", 0.8373, 0.671, 0.9996], ["Ga", 0.8388, 0.1706, 0.9968], ["N", 0.1708, 0.6699, 0.0144], ["N", 0.339, 0.006, 0.015], ["N", 0.1699, 0.1746, 0.0131], ["N", 0.3323, 0.5013, 0.0129], ["N", 0.5045, 0.8338, 0.0127], ["N", 0.5098, 0.3432, 0.0141], ["N", 0.6717, 0.6711, 0.0139], ["N", 0.8413, 0.0069, 0.0128], ["N", 0.6743, 0.1682, 0.0139], ["N", 0.8373, 0.5047, 0.0139], ["N", 0.0033, 0.8371, 0.0135], ["N", 0.0066, 0.336, 0.0115], ["Ga", 0.169, 0.6684, 0.0558], ["Ga", 0.3344, 0.001, 0.0556], ["Ga", 0.1661, 0.1678, 0.0544], ["Ga", 0.3323, 0.4992, 0.0541], ["Ga", 0.5009, 0.8328, 0.0544], ["Ga", 0.5019, 0.3354, 0.0551], ["Ga", 0.6671, 0.6674, 0.0548], ["Ga", 0.8345, 0.001, 0.054], ["Ga", 0.6683, 0.1671, 0.0548], ["Ga", 0.8322, 0.5008, 0.0555], ["Ga", 0.9999, 0.8341, 0.0546], ["Ga", 0.0011, 0.331, 0.0544], ["N", 0.0, 0.5, 0.0684], ["N", 0.1667, 0.8333, 0.0684], ["N", 0.0, 0.0, 0.0684], ["N", 0.1667, 0.3333, 0.0684], ["N", 0.3333, 0.6667, 0.0684], ["N", 0.3333, 0.1667, 0.0684], ["N", 0.5, 0.5, 0.0684], ["N", 0.6667, 0.8333, 0.0684], ["N", 0.5, 0.0, 0.0684], ["N", 0.6667, 0.3333, 0.0684], ["N", 0.8333, 0.6667, 0.0684], ["N", 0.8333, 0.1667, 0.0684], ["Ga", 0.0, 0.5, 0.1098], ["Ga", 0.1667, 0.8333, 0.1098], ["Ga", 0.0, 0.0, 0.1098], ["Ga", 0.1667, 0.3333, 0.1098], ["Ga", 0.3333, 0.6667, 0.1098], ["Ga", 0.3333, 0.1667, 0.1098], ["Ga", 0.5, 0.5, 0.1098], ["Ga", 0.6667, 0.8333, 0.1098], ["Ga", 0.5, 0.0, 0.1098], ["Ga", 0.6667, 0.3333, 0.1098], ["Ga", 0.8333, 0.6667, 0.1098], ["Ga", 0.8333, 0.1667, 0.1098], ["N", 0.1667, 0.6667, 0.1233], ["N", 0.3333, 1.0, 0.1233], ["N", 0.1667, 0.1667, 0.1233], ["N", 0.3333, 0.5, 0.1233], ["N", 0.5, 0.8333, 0.1233], ["N", 0.5, 0.3333, 0.1233], ["N", 0.6667, 0.6667, 0.1233], ["N", 0.8333, 1.0, 0.1233], ["N", 0.6667, 0.1667, 0.1233], ["N", 0.8333, 0.5, 0.1233], ["N", 0.0, 0.8333, 0.1233], ["N", 1.0, 0.3333, 0.1233], ["Ga", 0.1667, 0.6667, 0.1646], ["Ga", 0.3333, 1.0, 0.1646], ["Ga", 0.1667, 0.1667, 0.1646], ["Ga", 0.3333, 0.5, 0.1646], ["Ga", 0.5, 0.8333, 0.1646], ["Ga", 0.5, 0.3333, 0.1646], ["Ga", 0.6667, 0.6667, 0.1646], ["Ga", 0.8333, 1.0, 0.1646], ["Ga", 0.6667, 0.1667, 0.1646], ["Ga", 0.8333, 0.5, 0.1646], ["Ga", 0.0, 0.8333, 0.1646], ["Ga", 1.0, 0.3333, 0.1646], ["N", 0.0, 0.5, 0.1782], ["N", 0.1667, 0.8333, 0.1782], ["N", 0.0, 0.0, 0.1782], ["N", 0.1667, 0.3333, 0.1782], ["N", 0.3333, 0.6667, 0.1782], ["N", 0.3333, 0.1667, 0.1782], ["N", 0.5, 0.5, 0.1782], ["N", 0.6667, 0.8333, 0.1782], ["N", 0.5, 0.0, 0.1782], ["N", 0.6667, 0.3333, 0.1782], ["N", 0.8333, 0.6667, 0.1782], ["N", 0.8333, 0.1667, 0.1782], ["Ga", 0.0, 0.5, 0.2195], ["Ga", 0.1667, 0.8333, 0.2195], ["Ga", 0.0, 0.0, 0.2195], ["Ga", 0.1667, 0.3333, 0.2195], ["Ga", 0.3333, 0.6667, 0.2195], ["Ga", 0.3333, 0.1667, 0.2195], ["Ga", 0.5, 0.5, 0.2195], ["Ga", 0.6667, 0.8333, 0.2195], ["Ga", 0.5, 0.0, 0.2195], ["Ga", 0.6667, 0.3333, 0.2195], ["Ga", 0.8333, 0.6667, 0.2195], ["Ga", 0.8333, 0.1667, 0.2195], ["N", 0.1667, 0.6667, 0.233], ["N", 0.3333, 1.0, 0.233], ["N", 0.1667, 0.1667, 0.233], ["N", 0.3333, 0.5, 0.233], ["N", 0.5, 0.8333, 0.233], ["N", 0.5, 0.3333, 0.233], ["N", 0.6667, 0.6667, 0.233], ["N", 0.8333, 1.0, 0.233], ["N", 0.6667, 0.1667, 0.233], ["N", 0.8333, 0.5, 0.233], ["N", 0.0, 0.8333, 0.233], ["N", 1.0, 0.3333, 0.233], ["H", 0.3333, 1.0, 0.2546], ["H", 0.1667, 0.1667, 0.2546], ["H", 0.3333, 0.5, 0.2546], ["H", 0.5, 0.8333, 0.2546], ["H", 0.6667, 0.6667, 0.2546], ["H", 0.6667, 0.1667, 0.2546], ["H", 0.8333, 0.5, 0.2546], ["H", 0.0, 0.8333, 0.2546], ["H", 1.0, 0.3333, 0.2546], ["O", 0.8939, 0.3751, 0.7433], ["Dy", 0.701, 0.9638, 0.7231], ["O", 0.7846, 0.7259, 0.798], ["Dy", 0.4064, 0.5307, 0.8383], ["O", 0.5587, 0.2537, 0.8593], ["O", 0.0263, 0.5224, 0.6875], ["O", 0.1739, 0.4917, 0.834], ["O", 0.4339, 0.131, 0.7824], ["O", 0.9941, 0.6736, 0.7315], ["O", 0.4162, 0.5774, 0.8835], ["O", 0.4476, 0.4996, 0.7538], ["O", 0.1801, 0.3364, 0.9548], ["O", 0.6608, 0.8282, 0.8625], ["O", 0.8274, 0.6736, 0.9603], ["Dy", 0.411, 0.2097, 0.8232], ["O", 0.6962, 0.3408, 0.9623], ["O", 0.1097, 0.9484, 0.7831], ["Dy", 0.2394, 0.0081, 0.649], ["O", 0.3522, 0.7117, 0.6878], ["Dy", 0.1225, 0.1577, 0.7142], ["O", 0.915, 0.1568, 0.8359], ["O", 0.0089, 0.9263, 0.7226], ["O", 0.2792, 0.1888, 0.7452], ["O", 0.2804, 0.9977, 0.917], ["O", 0.071, 0.2006, 0.9018], ["Dy", 0.4998, 0.3345, 0.7495], ["Dy", 0.9301, 0.7777, 0.761], ["O", 0.6607, 0.1346, 0.7449], ["O", 0.4904, 0.8153, 0.7375], ["Ga", 0.032, 0.5327, 0.7262], ["O", 0.6737, 0.858, 0.6307], ["O", 0.6724, 0.328, 0.6345], ["Dy", 0.7824, 0.5197, 0.816], ["Ga", 0.6936, 0.6636, 0.7038], ["O", 0.9134, 0.3688, 0.8796], ["O", 0.5254, 0.6854, 0.8044], ["Ga", 0.8633, 0.8454, 0.9458], ["O", 0.5016, 0.0107, 0.9625], ["O", 0.8602, 0.8587, 0.9075], ["Dy", 0.3555, 0.5694, 0.7222], ["O", 0.6526, 0.3922, 0.714], ["O", 0.5075, 0.5261, 0.6327], ["O", 0.0232, 0.0002, 0.9595], ["O", 0.8534, 0.6883, 0.6827], ["Ga", 0.386, 0.8719, 0.7092], ["O", 0.918, 0.1159, 0.6931], ["Ga", 0.0955, 0.2963, 0.823], ["Dy", 0.1481, 0.5826, 0.79], ["Dy", 0.7369, 0.208, 0.8552], ["O", 0.2865, 0.9937, 0.838], ["O", 0.1644, 0.3376, 0.6349], ["Dy", 0.8602, 0.9686, 0.657], ["O", 0.4993, 0.5263, 0.9618], ["O", 0.6994, 0.8257, 0.6885], ["O", 0.3291, 0.93, 0.7413], ["O", 0.7102, 0.8583, 0.9606], ["O", 0.4779, 0.8165, 0.9165], ["O", 0.3087, 0.7968, 0.802], ["Dy", 0.637, 0.1218, 0.6533], ["O", 0.1327, 0.8005, 0.6287], ["Dy", 0.0086, 0.3221, 0.6672], ["O", 0.2043, 0.8493, 0.9642], ["Dy", 0.3509, 0.5234, 0.9305], ["Dy", 0.6614, 0.9986, 0.9365], ["O", 0.0598, 0.3378, 0.7875], ["Ga", 0.0301, 0.797, 0.7021], ["Ga", 0.4915, 0.7692, 0.8804], ["O", 0.5562, 0.0001, 0.6923], ["O", 0.2439, 0.1479, 0.6818], ["O", 0.3513, 0.2086, 0.6288], ["O", 0.9223, 0.8983, 0.8451], ["O", 0.0305, 0.9896, 0.6317], ["Dy", 0.3434, 0.3521, 0.6598], ["Dy", 0.07, 0.8494, 0.8246], ["O", 0.1469, 0.5507, 0.912], ["Ga", 0.5997, 0.6154, 0.777], ["Dy", 0.9721, 0.3086, 0.9208], ["Dy", 0.8369, 0.2269, 0.7805], ["O", 0.9495, 0.6548, 0.8532], ["O", 0.201, 0.3759, 0.6955], ["Dy", 0.7865, 0.7026, 0.8732], ["O", 0.3361, 0.6651, 0.6301], ["O", 0.1903, 0.5788, 0.7457], ["Dy", 0.9056, 0.0374, 0.8771], ["O", 0.7396, 0.9921, 0.7758], ["O", 0.7156, 0.7046, 0.7423], ["Ga", 0.5516, 0.3905, 0.8807], ["O", 0.7682, 0.104, 0.8975], ["O", 0.9893, 0.6467, 0.7945], ["O", 0.5102, 0.5473, 0.691], ["O", 0.7885, 0.3274, 0.8149], ["Dy", 0.4914, 0.948, 0.7739], ["O", 0.576, 0.0016, 0.8258], ["O", 0.5979, 0.5141, 0.8488], ["Dy", 0.0838, 0.5612, 0.8677], ["Dy", 0.2105, 0.1608, 0.9279], ["Ga", 0.3508, 0.0276, 0.9524], ["Dy", 0.2638, 0.768, 0.9276], ["Dy", 0.7283, 0.884, 0.8164], ["O", 0.7872, 0.2817, 0.6836], ["Dy", 0.5114, 0.702, 0.6571], ["O", 0.4418, 0.9948, 0.6319], ["O", 0.2674, 0.2986, 0.8287], ["O", 0.2021, 0.8512, 0.6858], ["Ga", 0.7335, 0.2849, 0.7206], ["Ga", 0.2654, 0.0312, 0.7608], ["O", 0.7162, 0.5157, 0.8994], ["Dy", 0.1831, 0.6762, 0.656], ["O", 0.3354, 0.7743, 0.865], ["O", 0.5948, 0.4402, 0.7897], ["O", 0.4265, 0.3497, 0.9108], ["O", 0.8451, 0.1782, 0.958], ["Dy", 0.8125, 0.4766, 0.6659], ["O", 0.3124, 0.6562, 0.9605], ["O", 0.3505, 0.1831, 0.9646], ["Dy", 0.6392, 0.4684, 0.9415], ["O", 0.9849, 0.4904, 0.6349], ["O", 0.8396, 0.1499, 0.6353], ["Ga", 0.3864, 0.8987, 0.8352]]}, "structure_after_r2scan": {"lattice_angstrom": [[9.567, 5.524, 0.0], [-9.567, 5.524, 0.0], [0.0, 0.0, 47.328]], "sites_fractional": [["Ga", 0.9953, 0.4955, 0.5955], ["Ga", 0.1584, 0.8228, 0.5904], ["Ga", 0.0033, 0.9985, 0.5932], ["Ga", 0.1633, 0.3319, 0.596], ["Ga", 0.3293, 0.6617, 0.5923], ["Ga", 0.3337, 0.1736, 0.5914], ["Ga", 0.4961, 0.499, 0.5948], ["Ga", 0.6626, 0.8373, 0.5925], ["Ga", 0.481, 0.9917, 0.5941], ["Ga", 0.6596, 0.3267, 0.5955], ["Ga", 0.8301, 0.666, 0.5853], ["Ga", 0.8329, 0.162, 0.5953], ["N", 0.1603, 0.6568, 0.5786], ["N", 0.3224, 0.9984, 0.5785], ["N", 0.163, 0.1683, 0.5793], ["N", 0.3294, 0.4947, 0.5796], ["N", 0.4943, 0.8328, 0.5792], ["N", 0.5039, 0.338, 0.5792], ["N", 0.6626, 0.668, 0.5797], ["N", 0.8349, 0.9992, 0.5799], ["N", 0.6612, 0.1592, 0.5817], ["N", 0.8287, 0.4959, 0.5806], ["N", 0.996, 0.8314, 0.5774], ["N", 0.9953, 0.3302, 0.581], ["Ga", 0.1659, 0.6644, 0.5379], ["Ga", 0.3327, 0.0004, 0.5378], ["Ga", 0.1662, 0.1678, 0.5384], ["Ga", 0.3321, 0.4984, 0.5387], ["Ga", 0.4987, 0.8337, 0.5382], ["Ga", 0.5012, 0.3346, 0.5384], ["Ga", 0.6637, 0.6665, 0.5376], ["Ga", 0.8342, 0.0008, 0.5386], ["Ga", 0.666, 0.165, 0.5395], ["Ga", 0.8331, 0.497, 0.5381], ["Ga", 0.0012, 0.8352, 0.5366], ["Ga", 0.0, 0.3327, 0.5393], ["N", 0.0, 0.5, 0.5244], ["N", 0.1667, 0.8333, 0.5244], ["N", 0.0, 0.0, 0.5244], ["N", 0.1667, 0.3333, 0.5244], ["N", 0.3333, 0.6667, 0.5244], ["N", 0.3333, 0.1667, 0.5244], ["N", 0.5, 0.5, 0.5244], ["N", 0.6667, 0.8333, 0.5244], ["N", 0.5, 0.0, 0.5244], ["N", 0.6667, 0.3333, 0.5244], ["N", 0.8333, 0.6667, 0.5244], ["N", 0.8333, 0.1667, 0.5244], ["Ga", 0.0, 0.5, 0.4831], ["Ga", 0.1667, 0.8333, 0.4831], ["Ga", 0.0, 0.0, 0.4831], ["Ga", 0.1667, 0.3333, 0.4831], ["Ga", 0.3333, 0.6667, 0.4831], ["Ga", 0.3333, 0.1667, 0.4831], ["Ga", 0.5, 0.5, 0.4831], ["Ga", 0.6667, 0.8333, 0.4831], ["Ga", 0.5, 0.0, 0.4831], ["Ga", 0.6667, 0.3333, 0.4831], ["Ga", 0.8333, 0.6667, 0.4831], ["Ga", 0.8333, 0.1667, 0.4831], ["N", 0.1667, 0.6667, 0.4696], ["N", 0.3333, 1.0, 0.4696], ["N", 0.1667, 0.1667, 0.4696], ["N", 0.3333, 0.5, 0.4696], ["N", 0.5, 0.8333, 0.4696], ["N", 0.5, 0.3333, 0.4696], ["N", 0.6667, 0.6667, 0.4696], ["N", 0.8333, 1.0, 0.4696], ["N", 0.6667, 0.1667, 0.4696], ["N", 0.8333, 0.5, 0.4696], ["N", 0.0, 0.8333, 0.4696], ["N", 1.0, 0.3333, 0.4696], ["Ga", 0.1667, 0.6667, 0.4282], ["Ga", 0.3333, 1.0, 0.4282], ["Ga", 0.1667, 0.1667, 0.4282], ["Ga", 0.3333, 0.5, 0.4282], ["Ga", 0.5, 0.8333, 0.4282], ["Ga", 0.5, 0.3333, 0.4282], ["Ga", 0.6667, 0.6667, 0.4282], ["Ga", 0.8333, 1.0, 0.4282], ["Ga", 0.6667, 0.1667, 0.4282], ["Ga", 0.8333, 0.5, 0.4282], ["Ga", 0.0, 0.8333, 0.4282], ["Ga", 1.0, 0.3333, 0.4282], ["N", 0.0, 0.5, 0.4147], ["N", 0.1667, 0.8333, 0.4147], ["N", 0.0, 0.0, 0.4147], ["N", 0.1667, 0.3333, 0.4147], ["N", 0.3333, 0.6667, 0.4147], ["N", 0.3333, 0.1667, 0.4147], ["N", 0.5, 0.5, 0.4147], ["N", 0.6667, 0.8333, 0.4147], ["N", 0.5, 0.0, 0.4147], ["N", 0.6667, 0.3333, 0.4147], ["N", 0.8333, 0.6667, 0.4147], ["N", 0.8333, 0.1667, 0.4147], ["Ga", 0.0, 0.5, 0.3733], ["Ga", 0.1667, 0.8333, 0.3733], ["Ga", 0.0, 0.0, 0.3733], ["Ga", 0.1667, 0.3333, 0.3733], ["Ga", 0.3333, 0.6667, 0.3733], ["Ga", 0.3333, 0.1667, 0.3733], ["Ga", 0.5, 0.5, 0.3733], ["Ga", 0.6667, 0.8333, 0.3733], ["Ga", 0.5, 0.0, 0.3733], ["Ga", 0.6667, 0.3333, 0.3733], ["Ga", 0.8333, 0.6667, 0.3733], ["Ga", 0.8333, 0.1667, 0.3733], ["N", 0.1667, 0.6667, 0.3598], ["N", 0.3333, 1.0, 0.3598], ["N", 0.1667, 0.1667, 0.3598], ["N", 0.3333, 0.5, 0.3598], ["N", 0.5, 0.8333, 0.3598], ["N", 0.5, 0.3333, 0.3598], ["N", 0.6667, 0.6667, 0.3598], ["N", 0.8333, 1.0, 0.3598], ["N", 0.6667, 0.1667, 0.3598], ["N", 0.8333, 0.5, 0.3598], ["N", 0.0, 0.8333, 0.3598], ["N", 1.0, 0.3333, 0.3598], ["H", 0.3333, 1.0, 0.3383], ["H", 0.1667, 0.1667, 0.3383], ["H", 0.3333, 0.5, 0.3383], ["H", 0.5, 0.8333, 0.3383], ["H", 0.6667, 0.6667, 0.3383], ["H", 0.6667, 0.1667, 0.3383], ["H", 0.8333, 0.5, 0.3383], ["H", 0.0, 0.8333, 0.3383], ["H", 1.0, 0.3333, 0.3383], ["Ga", 0.0035, 0.5022, 0.0068], ["Ga", 0.1703, 0.8357, 0.0016], ["Ga", 0.0085, 0.0051, 0.9982], ["Ga", 0.1733, 0.336, 0.9944], ["Ga", 0.3346, 0.6667, 0.9982], ["Ga", 0.34, 0.1751, 0.0028], ["Ga", 0.5012, 0.5063, 0.0001], ["Ga", 0.6755, 0.836, 0.9993], ["Ga", 0.5048, 0.0018, 0.0015], ["Ga", 0.6713, 0.3304, 0.9999], ["Ga", 0.8362, 0.6688, 0.9996], ["Ga", 0.8379, 0.1691, 0.9964], ["N", 0.1707, 0.6687, 0.0144], ["N", 0.3386, 0.0044, 0.0147], ["N", 0.1697, 0.1728, 0.0127], ["N", 0.3313, 0.4994, 0.0128], ["N", 0.5043, 0.8324, 0.0124], ["N", 0.5086, 0.3416, 0.0139], ["N", 0.6708, 0.6696, 0.0138], ["N", 0.8413, 0.0057, 0.0126], ["N", 0.6735, 0.1664, 0.0138], ["N", 0.8369, 0.5032, 0.0139], ["N", 0.0027, 0.8355, 0.0133], ["N", 0.0059, 0.3346, 0.0112], ["Ga", 0.169, 0.6683, 0.0557], ["Ga", 0.3344, 0.0009, 0.0554], ["Ga", 0.166, 0.1677, 0.0541], ["Ga", 0.3321, 0.499, 0.0539], ["Ga", 0.5008, 0.8327, 0.0542], ["Ga", 0.5016, 0.3353, 0.0549], ["Ga", 0.6669, 0.6672, 0.0547], ["Ga", 0.8345, 0.001, 0.0538], ["Ga", 0.6681, 0.1666, 0.0546], ["Ga", 0.8321, 0.5007, 0.0554], ["Ga", 0.9998, 0.834, 0.0545], ["Ga", 0.001, 0.3307, 0.0542], ["N", 0.0, 0.5, 0.0684], ["N", 0.1667, 0.8333, 0.0684], ["N", 0.0, 0.0, 0.0684], ["N", 0.1667, 0.3333, 0.0684], ["N", 0.3333, 0.6667, 0.0684], ["N", 0.3333, 0.1667, 0.0684], ["N", 0.5, 0.5, 0.0684], ["N", 0.6667, 0.8333, 0.0684], ["N", 0.5, 0.0, 0.0684], ["N", 0.6667, 0.3333, 0.0684], ["N", 0.8333, 0.6667, 0.0684], ["N", 0.8333, 0.1667, 0.0684], ["Ga", 0.0, 0.5, 0.1098], ["Ga", 0.1667, 0.8333, 0.1098], ["Ga", 0.0, 0.0, 0.1098], ["Ga", 0.1667, 0.3333, 0.1098], ["Ga", 0.3333, 0.6667, 0.1098], ["Ga", 0.3333, 0.1667, 0.1098], ["Ga", 0.5, 0.5, 0.1098], ["Ga", 0.6667, 0.8333, 0.1098], ["Ga", 0.5, 0.0, 0.1098], ["Ga", 0.6667, 0.3333, 0.1098], ["Ga", 0.8333, 0.6667, 0.1098], ["Ga", 0.8333, 0.1667, 0.1098], ["N", 0.1667, 0.6667, 0.1233], ["N", 0.3333, 1.0, 0.1233], ["N", 0.1667, 0.1667, 0.1233], ["N", 0.3333, 0.5, 0.1233], ["N", 0.5, 0.8333, 0.1233], ["N", 0.5, 0.3333, 0.1233], ["N", 0.6667, 0.6667, 0.1233], ["N", 0.8333, 1.0, 0.1233], ["N", 0.6667, 0.1667, 0.1233], ["N", 0.8333, 0.5, 0.1233], ["N", 0.0, 0.8333, 0.1233], ["N", 1.0, 0.3333, 0.1233], ["Ga", 0.1667, 0.6667, 0.1646], ["Ga", 0.3333, 1.0, 0.1646], ["Ga", 0.1667, 0.1667, 0.1646], ["Ga", 0.3333, 0.5, 0.1646], ["Ga", 0.5, 0.8333, 0.1646], ["Ga", 0.5, 0.3333, 0.1646], ["Ga", 0.6667, 0.6667, 0.1646], ["Ga", 0.8333, 1.0, 0.1646], ["Ga", 0.6667, 0.1667, 0.1646], ["Ga", 0.8333, 0.5, 0.1646], ["Ga", 0.0, 0.8333, 0.1646], ["Ga", 1.0, 0.3333, 0.1646], ["N", 0.0, 0.5, 0.1782], ["N", 0.1667, 0.8333, 0.1782], ["N", 0.0, 0.0, 0.1782], ["N", 0.1667, 0.3333, 0.1782], ["N", 0.3333, 0.6667, 0.1782], ["N", 0.3333, 0.1667, 0.1782], ["N", 0.5, 0.5, 0.1782], ["N", 0.6667, 0.8333, 0.1782], ["N", 0.5, 0.0, 0.1782], ["N", 0.6667, 0.3333, 0.1782], ["N", 0.8333, 0.6667, 0.1782], ["N", 0.8333, 0.1667, 0.1782], ["Ga", 0.0, 0.5, 0.2195], ["Ga", 0.1667, 0.8333, 0.2195], ["Ga", 0.0, 0.0, 0.2195], ["Ga", 0.1667, 0.3333, 0.2195], ["Ga", 0.3333, 0.6667, 0.2195], ["Ga", 0.3333, 0.1667, 0.2195], ["Ga", 0.5, 0.5, 0.2195], ["Ga", 0.6667, 0.8333, 0.2195], ["Ga", 0.5, 0.0, 0.2195], ["Ga", 0.6667, 0.3333, 0.2195], ["Ga", 0.8333, 0.6667, 0.2195], ["Ga", 0.8333, 0.1667, 0.2195], ["N", 0.1667, 0.6667, 0.233], ["N", 0.3333, 1.0, 0.233], ["N", 0.1667, 0.1667, 0.233], ["N", 0.3333, 0.5, 0.233], ["N", 0.5, 0.8333, 0.233], ["N", 0.5, 0.3333, 0.233], ["N", 0.6667, 0.6667, 0.233], ["N", 0.8333, 1.0, 0.233], ["N", 0.6667, 0.1667, 0.233], ["N", 0.8333, 0.5, 0.233], ["N", 0.0, 0.8333, 0.233], ["N", 1.0, 0.3333, 0.233], ["H", 0.3333, 1.0, 0.2546], ["H", 0.1667, 0.1667, 0.2546], ["H", 0.3333, 0.5, 0.2546], ["H", 0.5, 0.8333, 0.2546], ["H", 0.6667, 0.6667, 0.2546], ["H", 0.6667, 0.1667, 0.2546], ["H", 0.8333, 0.5, 0.2546], ["H", 0.0, 0.8333, 0.2546], ["H", 1.0, 0.3333, 0.2546], ["O", 0.8833, 0.3579, 0.7437], ["Dy", 0.7052, 0.945, 0.7249], ["O", 0.7664, 0.7011, 0.7981], ["Dy", 0.3978, 0.5165, 0.8384], ["O", 0.5602, 0.2474, 0.8585], ["O", 0.0172, 0.5073, 0.688], ["O", 0.1658, 0.4773, 0.8341], ["O", 0.4246, 0.1113, 0.7827], ["O", 0.9804, 0.6588, 0.7318], ["O", 0.4067, 0.5659, 0.8834], ["O", 0.4312, 0.4781, 0.755], ["O", 0.1773, 0.3297, 0.9543], ["O", 0.6572, 0.8178, 0.8631], ["O", 0.8234, 0.6676, 0.9603], ["Dy", 0.4079, 0.2006, 0.8231], ["O", 0.6939, 0.3367, 0.9624], ["O", 0.0989, 0.928, 0.7826], ["Dy", 0.2263, 0.996, 0.6489], ["O", 0.3393, 0.6981, 0.689], ["Dy", 0.1094, 0.1406, 0.7149], ["O", 0.9082, 0.1429, 0.8356], ["O", 0.9809, 0.9074, 0.7224], ["O", 0.2671, 0.1626, 0.7445], ["O", 0.2775, 0.9902, 0.9166], ["O", 0.0686, 0.1898, 0.9008], ["Dy", 0.4839, 0.3127, 0.7516], ["Dy", 0.9147, 0.7596, 0.7615], ["O", 0.6554, 0.1114, 0.7453], ["O", 0.4889, 0.7976, 0.7387], ["Ga", 0.0195, 0.5186, 0.7267], ["O", 0.6625, 0.8549, 0.6312], ["O", 0.6666, 0.3152, 0.6343], ["Dy", 0.77, 0.5029, 0.8171], ["Ga", 0.6768, 0.6445, 0.7041], ["O", 0.9106, 0.3562, 0.8788], ["O", 0.5137, 0.6726, 0.8049], ["Ga", 0.8631, 0.8403, 0.9456], ["O", 0.5, 0.005, 0.9618], ["O", 0.8608, 0.8492, 0.9072], ["Dy", 0.3408, 0.549, 0.7229], ["O", 0.6312, 0.3639, 0.7172], ["O", 0.4976, 0.5204, 0.633], ["O", 0.0232, 0.9954, 0.9591], ["O", 0.8314, 0.6611, 0.6832], ["Ga", 0.3959, 0.857, 0.7114], ["O", 0.9056, 0.1036, 0.6935], ["Ga", 0.0896, 0.2829, 0.8228], ["Dy", 0.1346, 0.5673, 0.7903], ["Dy", 0.7336, 0.1943, 0.8547], ["O", 0.2813, 0.9839, 0.838], ["O", 0.158, 0.3334, 0.6352], ["Dy", 0.8507, 0.9597, 0.6572], ["O", 0.4958, 0.5208, 0.9615], ["O", 0.6924, 0.81, 0.6885], ["O", 0.3266, 0.913, 0.7413], ["O", 0.7105, 0.8546, 0.9604], ["O", 0.4747, 0.8062, 0.9167], ["O", 0.2943, 0.7825, 0.8025], ["Dy", 0.6315, 0.1071, 0.6537], ["O", 0.125, 0.791, 0.6277], ["Dy", 0.0007, 0.3103, 0.6681], ["O", 0.203, 0.8427, 0.964], ["Dy", 0.3463, 0.5166, 0.9305], ["Dy", 0.6594, 0.9914, 0.9362], ["O", 0.054, 0.3233, 0.7872], ["Ga", 0.0063, 0.7789, 0.7021], ["Ga", 0.4862, 0.7581, 0.8803], ["O", 0.5582, 0.9817, 0.6924], ["O", 0.2232, 0.1336, 0.6811], ["O", 0.3419, 0.2007, 0.6292], ["O", 0.9148, 0.8819, 0.844], ["O", 0.0192, 0.9786, 0.6316], ["Dy", 0.3321, 0.342, 0.6603], ["Dy", 0.0663, 0.8336, 0.8245], ["O", 0.1415, 0.5404, 0.912], ["Ga", 0.5834, 0.5965, 0.7777], ["Dy", 0.9705, 0.2976, 0.9199], ["Dy", 0.8311, 0.2103, 0.7808], ["O", 0.9425, 0.6411, 0.8533], ["O", 0.1886, 0.3605, 0.6965], ["Dy", 0.7824, 0.6915, 0.8731], ["O", 0.3291, 0.6635, 0.6306], ["O", 0.1786, 0.5657, 0.7463], ["Dy", 0.9023, 0.025, 0.8765], ["O", 0.7392, 0.9751, 0.7761], ["O", 0.6989, 0.6854, 0.7426], ["Ga", 0.5503, 0.3805, 0.8809], ["O", 0.767, 0.093, 0.8972], ["O", 0.9755, 0.6305, 0.7948], ["O", 0.4935, 0.5324, 0.6912], ["O", 0.7834, 0.3139, 0.8146], ["Dy", 0.4875, 0.9319, 0.7748], ["O", 0.5685, 0.9868, 0.8249], ["O", 0.5923, 0.5065, 0.8498], ["Dy", 0.0788, 0.5504, 0.8678], ["Dy", 0.2112, 0.1549, 0.9271], ["Ga", 0.3477, 0.0203, 0.952], ["Dy", 0.2606, 0.7591, 0.9272], ["Dy", 0.7215, 0.8659, 0.8165], ["O", 0.7754, 0.2694, 0.6841], ["Dy", 0.5017, 0.6939, 0.6579], ["O", 0.4354, 0.99, 0.632], ["O", 0.2616, 0.2858, 0.8288], ["O", 0.1709, 0.8352, 0.6842], ["Ga", 0.7201, 0.2637, 0.7214], ["Ga", 0.2572, 0.0089, 0.7611], ["O", 0.7146, 0.5055, 0.8995], ["Dy", 0.1718, 0.6685, 0.6568], ["O", 0.3304, 0.7644, 0.8652], ["O", 0.5718, 0.4152, 0.7928], ["O", 0.4241, 0.3403, 0.9107], ["O", 0.8427, 0.1725, 0.9575], ["Dy", 0.8083, 0.4625, 0.6651], ["O", 0.3073, 0.6486, 0.9604], ["O", 0.3484, 0.1764, 0.9641], ["Dy", 0.6367, 0.4633, 0.9415], ["O", 0.9791, 0.4838, 0.6349], ["O", 0.8362, 0.1433, 0.6354], ["Ga", 0.3792, 0.887, 0.8352]]}, "definitions": "The barrier for holes is the channel's valence edge less the insulator's, and that for electrons is the insulator's conduction edge less the channel's. By our own rule, the glass's valence edge passes over one filled level for every 20 anions, which in oxides usually puts it 0.2 to 0.7 eV under the highest, and with nitrogen can put it further. Its conduction edge passes over up to as many empty levels that are spread over fewer than ten atoms.", "notes_on_the_results": {"known_limit": "Against 12 measured cases on GaN and SiC, ten of this method's conduction edges were within about 0.8 eV, as often high as low. MgO's was about 3 eV too low, and that of an oxide of Al and Ti 1.5 eV too high. So a change in the barrier for electrons between insulators was no better than predicting none. Where our DFT code holds a lanthanide's 4f shell in the core, it uses pslibrary's PAW files with an added f projector. That projector was set by agreement with VASP, so a repeat in VASP isn't wholly independent. "}, "run_times": ["r²SCAN and HSE06 on the channel's crystal in our DFT code (4 atoms): 11 s on 16 vCPUs (Intel Xeon).", "melt, quench and vibrations of the glass with PET-MAD, 6 runs (100 atoms): 1,215 to 1,821 s each on 4 vCPUs (AMD EPYC, Intel Xeon).", "r²SCAN relaxation of the glass in our DFT code, 6 runs (100 atoms): 254 to 564 s each on 16 vCPUs (AMD EPYC, Intel Xeon).", "levels of the glass in our DFT code, once with HSE06 and twice with dielectric-dependent PBE0, 6 runs (100 atoms): 234 to 419 s each on 16 vCPUs (AMD EPYC).", "melt and quench of the insulator on the channel with PET-MAD, 10 runs (287 atoms): 783 to 1,581 s each on 16 vCPUs (AMD EPYC, Intel Xeon).", "r²SCAN relaxation of the stack in our DFT code, 10 runs (377 atoms): 575 to 820 s each on 16 vCPUs (AMD EPYC, Intel Xeon)."]}